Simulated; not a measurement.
{"property": "core-level binding energies and their shifts (XPS)", "surface": "hydroxylated anatase TiO₂(001), with 4.7 terminal OH per nm²", "species": "What this step leaves on the surface.", "step": "Surface group's replacement, on hydroxylated anatase TiO₂(001), with 4.7 terminal OH per nm²: AcOH replaces a surface OH with OAc, releasing H₂O", "equation": "OH* + AcOH → OAc* + H₂O", "notation": "A star marks what is bound to the surface.", "molecules": ["AcOH, acetic acid", "H₂O, water"], "structure_from": "r²SCAN+rVV10 in our DFT code relaxed it, after a search with a learned potential. In that functional the step's energy is -0.14 eV, where a negative one is downhill. That doesn't show that the step occurs, and the product may have lower forms.", "series": ["Core levels after a step on several surfaces: AcOH replaces a surface OH with OAc, releasing H₂O, changing the surface", "Core levels after a step on hydroxylated anatase TiO₂(001), with 4.7 terminal OH per nm²: HY replaces a surface OH with Y, releasing H₂O, changing the molecule HY"], "slab": "The slab was cut from the bulk crystal, with 4 trilayers, of which the lowest 2 are held. Split water has opened every third row of its Ti–O–Ti bridges, at places that were sought with the learned potential PET-MAD and ranked in r²SCAN+rVV10. Its back has the same ending, which is held too. Here its cell has 79 O, 36 Ti, 14 H and 2 C in all, on 1.28 nm², which makes 0.78 of the added species per nm². The spacing of the opened rows is this cell's, and the slab leaves out the real clean face's reconstruction. One OH in six gives no hydrogen bond.", "definition": "A binding energy is the energy that takes one electron out of that atom's core shell, with the other electrons relaxed and the nuclei held, as in the main line of an X-ray photoelectron spectrum (XPS). It counts from the clean face's vacuum level, with the substrate's own lines held where they are on the clean face, as spectra are aligned in practice. A measured spectrum counts from the sample's Fermi level, and so lies several eV lower, so it's the distances between the lines here, the substrate's included, that compare with one. A shift is this line less the other, so that a positive one is a higher binding energy. Its initial-state part is the change in the depth of the shell's Kohn–Sham level without a hole, and its final-state part is the rest, which is negative where the hole is better screened. Satellites, multiplets and vibrations are left out.", "method": "Plane-wave PAW DFT in VASP 6.6.1, in r²SCAN, HSE06 and PBEsol, all on that one structure, with a cutoff of 450 eV, real-space projectors, Gaussian smearing of 0.05 eV, a shifted 2×2 mesh, and the Coulomb kernel cut off across the vacuum. The PAW files are O, Ti_sv, H and C. Each energy is the difference of two self-consistent total energies, with and without the hole (ΔSCF). The hole is spherical and has no spin, and the rest of the core is frozen. The runs have no spin. The electron leaves the slab. Our own classical correction turns the thin slab, with a hole in every cell, into a thick solid with one hole. It treats the hole as a charge in a layered dielectric (after Komsa and Pasquarello, Phys. Rev. Lett. 110, 095505, 2013), whose permittivity is the slab's own answer to a field in r²SCAN. With a hole the bands' fillings are held, with few or no empty bands, so VASP's warnings of too few bands and of their order are expected. The energy is minimised until a step gains under 3 meV, or for at most 16 steps (twice, if those still gain over 30), in PBEsol from the ground state's orbitals, and then in each other functional from the last one's. That aims at the state which grows out of the ground state, though where the hole pulls an empty level down, electrons can drift into it. HSE06 took one point of that mesh, plus r²SCAN's change from there to the whole mesh. Charges are Bader's, from critic2, and count the hole's own. They're only a rough guide to a shift, since a hole makes its atom's basin swell, and the border between two atoms of one element moves easily. So a species' gain of Bader electrons overstates what the hole draws from the slab, most of all where its atom is bonded to the surface. A bond here is a distance within about 0.4 Å of the sum of two covalent radii.", "scale": "The calculation gives only differences, so each functional is made to match one measured line of each element, which no shift depends on: O 1s at 539.9 eV in H2O gas (as given by Ozaki et al., 2016); C 1s at 290.84 eV in CH4 gas (as given by Wang and Chong, 2025); Ti 2p3/2 at 453.8 eV from the Fermi level in titanium (as given by the X-Ray Data Booklet), with HSE06 made to match r²SCAN on TiCl4 gas instead. ", "known_errors": "Our lab check was on OH, water and small molecules on oxides, half of them on TiO₂. r²SCAN missed 14 measured shifts between two lines of one element in one sample by 0.30 eV on average, or 11% of their mean size (HSE06 by 0.31 eV and PBEsol by 0.29 eV), and by 1.1 at most, and had the right sign in 14 of the 14 of 0.2 eV or more. It missed 4 distances between lines of unlike elements by 0.34 eV on average, or 0.16% (HSE06 by 0.26 eV and PBEsol by 0.53 eV), and by 0.5 at most. That met our own marks. A transition metal's own line in a compound is less sure: r²SCAN missed 6 measured shifts of Ti, Cr, Fe and Co between gases by 0.45 eV on average, or 18% (HSE06 by 0.30 eV). The scale of Ti is set in a metallic crystal, and carries over to other materials less well. On such scales r²SCAN's binding energies of gases were off from measurements by -0.1 to +0.1 eV for Sn, -1.2 to -0.3 eV for Ti, -1.1 to -0.3 eV for Cr, +0.3 to +0.4 eV for Fe and +0.2 to +0.9 eV for Co (at most 0.3%), and no other element was tested. A distance between such a line and another element's has that error too, and shifts between like compounds should be surer. On the molecules by which we chose the PAW files, r²SCAN's shifts differed on average from those of all-electron PySCF, whose whole core relaxes, by 0.03 eV for O (2%; 8 molecules; 0.05 eV in the final-state part alone), 0.05 eV for C (1%; 10 molecules; 0.03 eV in the final-state part alone) and 0.09 eV for Ti (3%; 3 molecules; 0.10 eV in the final-state part alone). In tests on a few insulators and semiconductors, a line moved by 0.03 eV on average and 0.16 at most with the holes twice as far apart, at the same coverage (21 holes, in PBEsol); by 0.03 eV on average and 0.10 at most with a thicker slab (9 holes, in PBEsol); by 0.01 eV on average and 0.08 at most with a finer k-mesh (15 holes, in PBEsol); by 0.03 eV on average and 0.13 at most with a cutoff of 600 eV and exact projectors (9 holes, in r²SCAN). Between our thin slabs of one compound, the distance of the substrate's own lines from each other varies by up to about 0.4 eV (0.7 in SrTiO₃). No shift of a surface species from a free molecule was checked against measurements, and such a one also has the error of the face's vacuum level. The lines are for this coverage, and include the field of the species in the other cells. In three PBEsol tests outside metals, a quarter of the coverage moved a line by 0.14 to 0.37 eV, or 14 to 27% of the species' change to the vacuum level. A line also depends on its structure: bonds 0.02 Å shorter moved one molecule's Hf 4f by 0.22 eV.", "substrate": {"about": "Its own lines are of a hole on one atom near the clean slab's middle, which is only 5 Å under its outermost atoms, moved by their initial-state shifts to the mean of that element's atoms there.", "binding_energy_eV": {"Ti 2p3/2": {"r²SCAN": 463.5, "HSE06": 463.84, "PBEsol": 463.03}, "O 1s": {"r²SCAN": 535.65, "HSE06": 535.76, "PBEsol": 535.69}}, "standard_deviation_of_those_atoms'_levels_in_r²SCAN_eV": {"Ti": 0.06, "O": 0.12}, "electronic_permittivity_in_the_slab's_middle_in_r²SCAN": 5.6, "change_of_the_vacuum_level_from_the_clean_face's_in_r²SCAN_eV": -0.13}, "lines": [{"line": "O 1s", "atom": "O1", "which_is": "O in C2H3O2, bonded to C, and to Ti of the surface", "atoms_like_it_with_itself": 1, "bond_lengths_ang": {"C": [1.31], "surface Ti": [1.86]}, "height_over_the_clean_face's_outermost_heavy_atom_ang": 0.0, "binding_energy_eV": {"r²SCAN": 537.4, "HSE06": 537.43, "PBEsol": 537.41}, "shifts": [{"from": "the substrate's own line", "eV": {"r²SCAN": 1.75, "HSE06": 1.67, "PBEsol": 1.73}, "initial-state_part_in_r²SCAN_eV": 0.54, "final-state_part_in_r²SCAN_eV": 1.21}, {"from": "free AcOH's O bonded to C", "eV": {"r²SCAN": -0.79, "HSE06": -0.77, "PBEsol": -0.85}, "initial-state_part_in_r²SCAN_eV": 1.55, "final-state_part_in_r²SCAN_eV": -2.34}], "in_r²SCAN": {"bader_charge_without_and_with_the_hole_e": [-1.2, -0.72], "species'_gain_of_bader_electrons_with_the_hole": 0.29, "correction_for_the_hole's_images_already_included_eV": 2.55}}, {"line": "C 1s", "atom": "C2", "which_is": "C in C2H3O2, bonded to 2 O and C", "atoms_like_it_with_itself": 1, "bond_lengths_ang": {"O": [1.23, 1.31], "C": [1.49]}, "height_over_the_clean_face's_outermost_heavy_atom_ang": 1.0, "doubt": "Its energy was slow to settle, probably as electrons drifted into a level that the hole pulls down. So every functional's value may include some or all of that transfer, and a measured line may be split, or lie higher. ", "binding_energy_eV": {"r²SCAN": 294.32, "HSE06": 294.61, "PBEsol": 294.15}, "shifts": [{"from": "free AcOH's C bonded to 2 O and C", "eV": {"r²SCAN": -0.94, "HSE06": -0.87, "PBEsol": -1.02}, "initial-state_part_in_r²SCAN_eV": 1.0, "final-state_part_in_r²SCAN_eV": -1.94}], "in_r²SCAN": {"bader_charge_without_and_with_the_hole_e": [1.59, 0.49], "species'_gain_of_bader_electrons_with_the_hole": 0.27, "correction_for_the_hole's_images_already_included_eV": 2.67}}, {"line": "O 1s", "atom": "O3", "which_is": "O in C2H3O2, bonded to C", "atoms_like_it_with_itself": 1, "bond_lengths_ang": {"C": [1.23]}, "hydrogen_bonds": ["accepted from O, 1.58 Å from the H", "accepted from O, 2.12 Å from the H"], "height_over_the_clean_face's_outermost_heavy_atom_ang": 1.3, "binding_energy_eV": {"r²SCAN": 537.33, "HSE06": 537.33, "PBEsol": 537.38}, "shifts": [{"from": "the substrate's own line", "eV": {"r²SCAN": 1.67, "HSE06": 1.57, "PBEsol": 1.69}, "initial-state_part_in_r²SCAN_eV": 0.08, "final-state_part_in_r²SCAN_eV": 1.59}, {"from": "free AcOH's O bonded to C", "eV": {"r²SCAN": -0.86, "HSE06": -0.87, "PBEsol": -0.88}, "initial-state_part_in_r²SCAN_eV": 1.09, "final-state_part_in_r²SCAN_eV": -1.95}], "in_r²SCAN": {"bader_charge_without_and_with_the_hole_e": [-1.21, -0.7], "species'_gain_of_bader_electrons_with_the_hole": 0.25, "correction_for_the_hole's_images_already_included_eV": 2.69}}, {"line": "C 1s", "atom": "C4", "which_is": "C in C2H3O2, bonded to 3 H and C", "atoms_like_it_with_itself": 1, "bond_lengths_ang": {"H": [1.09, 1.09, 1.09], "C": [1.49]}, "height_over_the_clean_face's_outermost_heavy_atom_ang": 1.8, "binding_energy_eV": {"r²SCAN": 290.5, "HSE06": 290.55, "PBEsol": 290.44}, "shifts": [{"from": "free AcOH's C bonded to 3 H and C", "eV": {"r²SCAN": -1.08, "HSE06": -1.06, "PBEsol": -1.12}, "initial-state_part_in_r²SCAN_eV": 0.31, "final-state_part_in_r²SCAN_eV": -1.39}], "in_r²SCAN": {"bader_charge_without_and_with_the_hole_e": [-0.05, -1.09], "species'_gain_of_bader_electrons_with_the_hole": 0.16, "correction_for_the_hole's_images_already_included_eV": 2.84}}, {"line": "Ti 2p3/2", "atom": "Ti5", "which_is": "surface Ti bonded to 4 O, and to O of the species", "atoms_like_it_with_itself": 1, "bond_lengths_ang": {"O": [1.77, 1.92, 1.94, 2.01], "species O": [1.86]}, "height_over_the_clean_face's_outermost_heavy_atom_ang": -1.5, "binding_energy_eV": {"r²SCAN": 463.32, "HSE06": 463.61, "PBEsol": 462.89}, "shifts": [{"from": "the substrate's own line", "eV": {"r²SCAN": -0.18, "HSE06": -0.23, "PBEsol": -0.15}, "initial-state_part_in_r²SCAN_eV": -0.38, "final-state_part_in_r²SCAN_eV": 0.2}], "in_r²SCAN": {"bader_charge_without_and_with_the_hole_e": [2.29, 2.08], "correction_for_the_hole's_images_already_included_eV": 2.34}}], "agreement_of_the_functionals": {"shifts_whose_sign_they_agree_on": 7, "shifts_whose_sign_they_disagree_on": 0, "their_mean_span": "0.08 eV, or 8% of the shifts' mean size"}, "clean_face's_top_atoms'_binding_energies_in_r²SCAN_eV": ["O bonded to H and Ti, 0.1 Å deep: 536.17", "O bonded to H and Ti, 0.1 Å deep: 536.97", "Ti bonded to 5 O, 1.7 Å deep: 463.21", "O bonded to 2 Ti, 0.9 Å deep: 535.73", "O bonded to 3 Ti, 1.9 Å deep: 535.79", "O bonded to 3 Ti, 3.5 Å deep: 535.63"], "structure": {"about": "In Å, with z along the outward normal. The atoms with lines are numbered, and the rest of the species and the slab's nearest atoms follow.", "cell_ang": [[11.325, 0.0, 0.0], [0.0, 11.325, 0.0], [0.0, 0.0, 24.0]], "atoms": ["O1 0.00 0.00 0.00", "C2 -0.85 0.25 0.97", "O3 -1.12 1.41 1.27", "C4 -1.37 -0.93 1.72", "Ti5 0.20 -0.94 -1.59", "H -1.75 -1.67 1.02", "H -2.15 -0.62 2.41", "H -0.54 -1.38 2.26", "H -0.10 2.25 0.41", "O 0.21 -2.61 -1.01", "O 2.06 -0.66 -2.00", "O -1.68 -0.74 -2.04", "O 0.20 -0.55 -3.57", "H -2.71 2.61 0.53", "O 0.56 2.71 -0.20", "O -3.53 -2.66 -0.92", "O -3.64 0.09 -0.19", "H -3.70 1.09 -0.10", "O -3.48 2.64 -0.04", "Ti -1.69 -0.50 -3.99", "Ti 2.09 -0.49 -3.98", "Ti -3.59 -0.96 -1.58", "Ti 0.21 -4.28 -1.76"]}, "run_times": ["the ground state of a slab in VASP, in PBEsol and then r²SCAN, with its answer to a field (131 atoms): 1,156 s on 16 vCPUs (AMD EPYC).", "the ground state of a slab in VASP, in PBEsol and then r²SCAN and then HSE06 (131 atoms): 2,583 s on 16 vCPUs (AMD EPYC).", "a core hole of a slab in VASP, in PBEsol and then r²SCAN, 5 runs (131 atoms): 691 to 1,037 s each on 16 vCPUs (AMD EPYC, Intel Xeon).", "a core hole of a slab in VASP, in PBEsol and then r²SCAN and then HSE06, 5 runs (131 atoms): 2,195 to 2,807 s each on 16 vCPUs (AMD EPYC, Intel Xeon)."]}